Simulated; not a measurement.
{"formula": "Ti5Sb3", "space_group": "P6_3/mcm", "property": "electric field gradients and quadrupole couplings", "method": {"name": "r²SCAN", "program": "dft", "known_error": "In our tests on 74 crystals, none a known magnet or with a U, 83 quadrupole couplings lay typically 10% from the measured ones, but small ones can be far off, and in four salts with nearly degenerate d orbitals Fe's Mössbauer splittings were mostly 1.6 to 3 times too large."}, "notes": ["The gradients are for atoms at rest. Vzz is the tensor's principal value of largest size. A coupling is the size of eQVzz/h, for the isotope's tabulated quadrupole moment Q (Stone, IAEA, INDC(NDS)-0833, 2021). A site's number counts its element's sites in the structure's order.", "Spin–orbit coupling is left out, which can move the gradients at and beside Sb. In our tests it moved some heavy elements' by next to nothing, and Bi's in Bi₂Se₃ by over half.", "The gradients are those of the magnetic state, whose order, uneven filling of the orbitals or slight distortion can give a site a gradient or an asymmetry that the structure's symmetry forbids. Where it makes a site's atoms differ, the largest is given. An NQR line leaves out the hyperfine field of that order, which would split it.", "The remaining notes are on the crystal's structure and ground state.", "r²SCAN can give a metal moments that are too large, or that the real one lacks, and can choose the wrong order."], "caution": "Some of these results are doubtful; see the notes after them.", "values": {"sites": {"Ti1": {"Vzz_1e21_V_per_m2": -3.03, "asymmetry": 0.0, "isotope": "49Ti", "quadrupole_coupling_size_MHz": 18.1, "highest_NQR_line_MHz": 3.88}, "Ti2": {"Vzz_1e21_V_per_m2": -1.38, "asymmetry": 0.58, "isotope": "49Ti", "quadrupole_coupling_size_MHz": 8.24, "highest_NQR_line_MHz": 1.71}, "Sb": {"Vzz_1e21_V_per_m2": 8.56, "asymmetry": 0.68, "Vzz_axis": "along c", "isotope": "121Sb", "quadrupole_coupling_size_MHz": 112, "highest_NQR_line_MHz": 31.4}}}, "structure": {"cell": {"a": 8.042, "c": 5.425}, "sites": [["Ti", "4d", "1/3", "2/3", 0], ["Ti", "6g", 0.2572, 0, 0.25], ["Sb", "6g", 0.6164, 0, 0.25]], "relaxed_in": "r²SCAN", "starting_structure": "a guess, made by putting other elements into another crystal's structure, and relaxing or resizing it with learned potentials"}, "ground_state": {"method": "r²SCAN", "program": "dft", "energy_above_hull_meV_per_atom": 18, "magnetic_order": "ferromagnetic"}, "notes_on_the_results": {"notes": ["By Löwdin's projections, Sb's p orbital along the axis of Vzz holds 1.24 electrons, and the two across it 1.31 each on average. These counts move charge from anions to cations, so they compare only between sites with like neighbours, and to about 0.03 electron. In our tests an imbalance of under 0.2 electron followed the gradient poorly.", "At Ti1 and Ti2, a coarser mesh of k-points may change the gradient by up to a quarter, or by 0.04 × 10²¹ V/m² where it is small.", "The remaining notes are on the crystal's structure and ground state.", "The crystal lies 18 meV per atom above another structure of this formula, a measured one (COD 1527140) in space group Pnma."]}, "run_times": {"this_property": ["r²SCAN single point with electric field gradients, 2 runs (16 atoms, spin-polarised): 24 s (324 k-points) and 38 s (768 k-points) on 16 vCPUs (Intel Xeon).", "r²SCAN single point (16 atoms, 324 k-points, spin-polarised): 28 s on 16 vCPUs (AMD EPYC).", "Together these used 24 vCPU-minutes."]}}